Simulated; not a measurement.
{"formula": "Mn2GeO4", "space_group": "Pbam", "property": "effective masses", "method": {"name": "r²SCAN+U without spin–orbit coupling or phonons, as the bare bands' conductivity masses, averaged over each edge's carriers at 300 K", "program": "The DFT code and BoltzTraP2 26.3.1", "known_error": "We have no test on magnets, whose masses depend strongly on the functional and the U."}, "notes": ["A carrier's mass is the harmonic mean over directions.", "The distance to the next band is the least at one k-point, among the states within 0.1 eV of the edge.", "The moments are held in their order, which a real crystal may have lost at 300 K. Another order, even of nearly the same energy, can halve or double a heavy mass.", "Values are capped at 50 mₑ. A heavier mass is only rough, and the interpolation's noise can make it far too light.", "These masses can depend strongly on the U, and with the same U two codes differed by a quarter in one of our tests. Real carriers in such a crystal may hop as small polarons, which are left out.", "The remaining notes are on the crystal's structure and ground state.", "The measured crystal that matches it was made under high pressure, and may be only metastable at normal pressure.", "A real form can lie above another if it is made at high pressure or temperature. DFT can also misrank two forms, as r²SCAN puts rutile above anatase, and hcp Co above bcc.", "In our tests on oxides of divalent Mn or Ni, the gap in r²SCAN with a U was mostly too narrow, by up to 1.8 eV.", "r²SCAN+U can choose the wrong magnetic order, or give one to a crystal that really has none."], "caution": "The crystal's structure or ground state is in some doubt; see the notes after the results.", "structure": {"cell": {"a": 5.251, "b": 9.352, "c": 2.943}, "sites": [["Mn", "4g", 0.0609, 0.3235, 0], ["Ge", "2b", 0, 0, 0.5], ["O", "4g", 0.2302, 0.0431, 0], ["O", "4h", 0.1303, 0.8139, 0.5]], "relaxed_in": "r²SCAN+U (U = 1.7 eV on Mn)", "starting_structure": "a measured one from the Crystallography Open Database"}, "values": {"electron_mass_mₑ": 0.33, "electron_masses_by_direction_mₑ": {"along c": 0.32, "along b": 0.32, "along a": 0.34}, "electron_density_of_states_mass_mₑ": 0.32, "effective_density_of_conduction_states_at_300_K_per_cm3": 4.6e+18, "distance_to_the_next_conduction_band_of_its_spin_eV": 1.53, "hole_mass_mₑ": 2.2, "hole_masses_by_direction_mₑ": {"along c": 1.4, "along a": 1.7, "along b": "over 50"}, "hole_density_of_states_mass_mₑ": 5.4, "effective_density_of_valence_states_at_300_K_per_cm3": 3.1e+20, "distance_to_the_next_valence_band_of_its_spin_eV": 0.0}, "ground_state": {"method": "r²SCAN+U", "program": "dft", "energy_above_hull_meV_per_atom": 17, "magnetic_order": "antiferromagnetic"}, "notes_on_the_results": {"notes": ["Holes: 1.39 mₑ along c, 1.66 along a and 56 along b, with a harmonic mean of 2.24. Their density-of-states mass, with all bands and valleys, is 5.38 mₑ. At the edge's own wavevector, the next band of its spin lies 0.02 eV lower. Among the states within 0.1 eV of the edge, that vertical distance falls to zero.", "The magnetic cell is twice as large as the crystal's primitive cell. That folds the bands, so the next band can be the same one, brought from another wavevector.", "The remaining notes are on the crystal's structure and ground state.", "The crystal lies 17 meV per atom above another structure of this formula, a measured one (COD 9000261) in space group Imma.", "In rougher runs, whose k-points may differ, another magnetic order has nearly the lowest one's energy, and a gap in r²SCAN+U that is about 0.7 eV wider."]}, "run_times": {"this_property": ["r²SCAN+U single point with band energies, 7 runs (28 atoms, 144 k-points, spin-polarised): from 13 s (bands at 1 k-point) to 68 s (bands at 320 k-points) on 16 vCPUs (AMD EPYC), summing to 4.3 min.", "BoltzTraP2, band interpolation and Boltzmann transport (28 atoms, 8 bands, 381 irreducible k-points): 18 s on 4 vCPUs (AMD EPYC).", "Together these used 71 vCPU-minutes."]}}